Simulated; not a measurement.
{"material": "amorphous Y₀.₈Ti₀.₂O₁.₁₆N₀.₂₉ on GaN", "family": "amorphous insulators on GaN and silicon carbide", "design": {"channel": "GaN", "host": "Y", "guest": "Ti", "share": 0.2, "nitrogen": 0.2}, "what": "one periodic stack of amorphous Y₀.₈Ti₀.₂O₁.₁₆N₀.₂₉ and GaN(0001), with two interfaces", "formula": "Ga120Ti9Y35H18N135O57", "method": "Quenched from the melt with the learned potential PET-MAD, and partly relaxed in r²SCAN with the channel's inner planes held. The barriers use this stack's line-up, HSE06 edges for the channel, and dielectric-dependent PBE0 edges for the vibrating glass. The channel is two mirrored halves, whose backs are capped with hydrogen and face each other across a gap.", "check_against_measurements": {"summary": "Barriers for holes were compared with 18 photoemission values from three groups, mostly of simple oxides on GaN. A change of insulator within one group's values was 0.63 eV off, against 1.03 eV for predicting no change, but among the metal oxides alone it was hardly better than predicting no change. Barriers for electrons failed the same check (1.6 eV off, no better than no change), and oxynitrides, the interface's own dipole and the other properties are unchecked.", "properties": {"barrier for holes": {"bar": "missed, with an error in a change of 0.63 eV, where 0.5 was allowed and predicting no change gives 1.03", "least_change_taken_as_resolved": "0.65 eV"}}, "failed": {"barrier for electrons": "an error in a change of 1.63 eV, against a bar of 0.50 and 1.60 for predicting no change"}}, "known_limit": "Against 12 measured cases on GaN and SiC, ten of this method's conduction edges were within about 0.8 eV, as often high as low. MgO's was about 3 eV too low, and that of an oxide of Al and Ti 1.5 eV too high. So a change in the barrier for electrons between insulators was no better than predicting none.", "caveats": ["By our own rule, a cell is partly crystallised if its cations' strongest Bragg peak is over half a perfect crystal's. Glassy ones have 0.15 to 0.4 of it, and some lie between.", "The hybrid's gaps of these glasses can miss those of real films by about 2 eV either way. Silica's is 9.9 eV against a measured 8.9 (Afanas'ev and Stesmans, 2000), and MgO's barriers on GaN are 2.3 eV for holes and 0.1 for electrons, against a measured 1.2 and 2.8 (Supardan and colleagues, 2019)."], "quench_ps": 13.8, "partly_crystallised": false, "strongest_bragg_peak_of_the_cations": 0.334, "barriers_ev": {"electrons": 1.001, "holes": 0.231}, "r2scan_gap_at_one_k_point_ev": 1.919, "largest_force_left_ev_angstrom": 0.12, "structure_from_learned_potential": {"lattice_angstrom": [[9.567, 5.524, 0.0], [-9.567, 5.524, 0.0], [0.0, 0.0, 45.895]], "sites_fractional": [["Ga", 0.0065, 0.509, 0.6078], ["Ga", 0.1645, 0.8416, 0.615], ["Ga", 0.9981, 0.0041, 0.6126], ["Ga", 0.1671, 0.3401, 0.6133], ["Ga", 0.333, 0.6754, 0.6118], ["Ga", 0.3411, 0.1765, 0.6101], ["Ga", 0.5023, 0.5136, 0.6113], ["Ga", 0.6677, 0.84, 0.6103], ["Ga", 0.5015, 0.0078, 0.6115], ["Ga", 0.6702, 0.3399, 0.6096], ["Ga", 0.8349, 0.6719, 0.6095], ["Ga", 0.8347, 0.1711, 0.6107], ["N", 0.1713, 0.6807, 0.5969], ["N", 0.3351, 0.0062, 0.598], ["N", 0.1699, 0.1737, 0.5987], ["N", 0.3324, 0.5066, 0.5976], ["N", 0.5008, 0.8407, 0.5976], ["N", 0.5047, 0.3456, 0.5977], ["N", 0.6682, 0.6741, 0.5967], ["N", 0.8342, 0.0048, 0.597], ["N", 0.6681, 0.1718, 0.5971], ["N", 0.8357, 0.5043, 0.5964], ["N", 0.0014, 0.8398, 0.5972], ["N", 0.0009, 0.3364, 0.5971], ["Ga", 0.1684, 0.67, 0.5547], ["Ga", 0.3328, 0.9996, 0.5552], ["Ga", 0.1666, 0.1675, 0.5555], ["Ga", 0.3327, 0.5005, 0.5551], ["Ga", 0.4998, 0.834, 0.5549], ["Ga", 0.5004, 0.3351, 0.5546], ["Ga", 0.6667, 0.6675, 0.5544], ["Ga", 0.8339, 0.0003, 0.5546], ["Ga", 0.6667, 0.1667, 0.5545], ["Ga", 0.8336, 0.5006, 0.554], ["Ga", 0.0014, 0.8347, 0.5551], ["Ga", 0.0004, 0.333, 0.5546], ["N", 0.0, 0.5, 0.5408], ["N", 0.1667, 0.8333, 0.5408], ["N", 0.0, 0.0, 0.5408], ["N", 0.1667, 0.3333, 0.5408], ["N", 0.3333, 0.6667, 0.5408], ["N", 0.3333, 0.1667, 0.5408], ["N", 0.5, 0.5, 0.5408], ["N", 0.6667, 0.8333, 0.5408], ["N", 0.5, 0.0, 0.5408], ["N", 0.6667, 0.3333, 0.5408], ["N", 0.8333, 0.6667, 0.5408], ["N", 0.8333, 0.1667, 0.5408], ["Ga", 0.0, 0.5, 0.4982], ["Ga", 0.1667, 0.8333, 0.4982], ["Ga", 0.0, 0.0, 0.4982], ["Ga", 0.1667, 0.3333, 0.4982], ["Ga", 0.3333, 0.6667, 0.4982], ["Ga", 0.3333, 0.1667, 0.4982], ["Ga", 0.5, 0.5, 0.4982], ["Ga", 0.6667, 0.8333, 0.4982], ["Ga", 0.5, 0.0, 0.4982], ["Ga", 0.6667, 0.3333, 0.4982], ["Ga", 0.8333, 0.6667, 0.4982], ["Ga", 0.8333, 0.1667, 0.4982], ["N", 0.1667, 0.6667, 0.4842], ["N", 0.3333, 1.0, 0.4842], ["N", 0.1667, 0.1667, 0.4842], ["N", 0.3333, 0.5, 0.4842], ["N", 0.5, 0.8333, 0.4842], ["N", 0.5, 0.3333, 0.4842], ["N", 0.6667, 0.6667, 0.4842], ["N", 0.8333, 1.0, 0.4842], ["N", 0.6667, 0.1667, 0.4842], ["N", 0.8333, 0.5, 0.4842], ["N", 0.0, 0.8333, 0.4842], ["N", 1.0, 0.3333, 0.4842], ["Ga", 0.1667, 0.6667, 0.4416], ["Ga", 0.3333, 1.0, 0.4416], ["Ga", 0.1667, 0.1667, 0.4416], ["Ga", 0.3333, 0.5, 0.4416], ["Ga", 0.5, 0.8333, 0.4416], ["Ga", 0.5, 0.3333, 0.4416], ["Ga", 0.6667, 0.6667, 0.4416], ["Ga", 0.8333, 1.0, 0.4416], ["Ga", 0.6667, 0.1667, 0.4416], ["Ga", 0.8333, 0.5, 0.4416], ["Ga", 0.0, 0.8333, 0.4416], ["Ga", 1.0, 0.3333, 0.4416], ["N", 0.0, 0.5, 0.4276], ["N", 0.1667, 0.8333, 0.4276], ["N", 0.0, 0.0, 0.4276], ["N", 0.1667, 0.3333, 0.4276], ["N", 0.3333, 0.6667, 0.4276], ["N", 0.3333, 0.1667, 0.4276], ["N", 0.5, 0.5, 0.4276], ["N", 0.6667, 0.8333, 0.4276], ["N", 0.5, 0.0, 0.4276], ["N", 0.6667, 0.3333, 0.4276], ["N", 0.8333, 0.6667, 0.4276], ["N", 0.8333, 0.1667, 0.4276], ["Ga", 0.0, 0.5, 0.385], ["Ga", 0.1667, 0.8333, 0.385], ["Ga", 0.0, 0.0, 0.385], ["Ga", 0.1667, 0.3333, 0.385], ["Ga", 0.3333, 0.6667, 0.385], ["Ga", 0.3333, 0.1667, 0.385], ["Ga", 0.5, 0.5, 0.385], ["Ga", 0.6667, 0.8333, 0.385], ["Ga", 0.5, 0.0, 0.385], ["Ga", 0.6667, 0.3333, 0.385], ["Ga", 0.8333, 0.6667, 0.385], ["Ga", 0.8333, 0.1667, 0.385], ["N", 0.1667, 0.6667, 0.371], ["N", 0.3333, 1.0, 0.371], ["N", 0.1667, 0.1667, 0.371], ["N", 0.3333, 0.5, 0.371], ["N", 0.5, 0.8333, 0.371], ["N", 0.5, 0.3333, 0.371], ["N", 0.6667, 0.6667, 0.371], ["N", 0.8333, 1.0, 0.371], ["N", 0.6667, 0.1667, 0.371], ["N", 0.8333, 0.5, 0.371], ["N", 0.0, 0.8333, 0.371], ["N", 1.0, 0.3333, 0.371], ["H", 0.3333, 1.0, 0.3488], ["H", 0.1667, 0.1667, 0.3488], ["H", 0.3333, 0.5, 0.3488], ["H", 0.5, 0.8333, 0.3488], ["H", 0.6667, 0.6667, 0.3488], ["H", 0.6667, 0.1667, 0.3488], ["H", 0.8333, 0.5, 0.3488], ["H", 0.0, 0.8333, 0.3488], ["H", 1.0, 0.3333, 0.3488], ["Ga", 0.9873, 0.4911, 0.0081], ["Ga", 0.1706, 0.8358, 0.9963], ["Ga", 0.993, 0.9891, 1.0], ["Ga", 0.1525, 0.3252, 0.9976], ["Ga", 0.333, 0.6569, 0.9945], ["Ga", 0.3276, 0.17, 0.9992], ["Ga", 0.5031, 0.4952, 0.0025], ["Ga", 0.661, 0.8257, 0.0006], ["Ga", 0.5058, 0.0154, 0.9991], ["Ga", 0.6466, 0.3038, 0.9997], ["Ga", 0.833, 0.6541, 0.9954], ["Ga", 0.825, 0.1514, 0.0029], ["N", 0.162, 0.6593, 0.0112], ["N", 0.33, 0.0009, 0.0133], ["N", 0.1553, 0.1614, 0.013], ["N", 0.3271, 0.4906, 0.0125], ["N", 0.4923, 0.832, 0.0111], ["N", 0.4951, 0.3258, 0.0155], ["N", 0.6707, 0.6639, 0.0137], ["N", 0.8299, 0.9883, 0.0153], ["N", 0.6705, 0.1594, 0.0183], ["N", 0.8159, 0.4826, 0.0138], ["N", 0.999, 0.8248, 0.0123], ["N", 0.9919, 0.325, 0.014], ["Ga", 0.1691, 0.6688, 0.056], ["Ga", 0.3332, 0.0005, 0.0558], ["Ga", 0.1655, 0.166, 0.0559], ["Ga", 0.3322, 0.499, 0.0556], ["Ga", 0.4989, 0.834, 0.0551], ["Ga", 0.4993, 0.3318, 0.0571], ["Ga", 0.6684, 0.667, 0.0562], ["Ga", 0.8331, 0.9979, 0.0572], ["Ga", 0.6668, 0.1661, 0.0586], ["Ga", 0.8282, 0.4982, 0.0569], ["Ga", 0.0, 0.8318, 0.0553], ["Ga", 0.9996, 0.3305, 0.0575], ["N", 0.0, 0.5, 0.0705], ["N", 0.1667, 0.8333, 0.0705], ["N", 0.0, 0.0, 0.0705], ["N", 0.1667, 0.3333, 0.0705], ["N", 0.3333, 0.6667, 0.0705], ["N", 0.3333, 0.1667, 0.0705], ["N", 0.5, 0.5, 0.0705], ["N", 0.6667, 0.8333, 0.0705], ["N", 0.5, 0.0, 0.0705], ["N", 0.6667, 0.3333, 0.0705], ["N", 0.8333, 0.6667, 0.0705], ["N", 0.8333, 0.1667, 0.0705], ["Ga", 0.0, 0.5, 0.1132], ["Ga", 0.1667, 0.8333, 0.1132], ["Ga", 0.0, 0.0, 0.1132], ["Ga", 0.1667, 0.3333, 0.1132], ["Ga", 0.3333, 0.6667, 0.1132], ["Ga", 0.3333, 0.1667, 0.1132], ["Ga", 0.5, 0.5, 0.1132], ["Ga", 0.6667, 0.8333, 0.1132], ["Ga", 0.5, 0.0, 0.1132], ["Ga", 0.6667, 0.3333, 0.1132], ["Ga", 0.8333, 0.6667, 0.1132], ["Ga", 0.8333, 0.1667, 0.1132], ["N", 0.1667, 0.6667, 0.1271], ["N", 0.3333, 1.0, 0.1271], ["N", 0.1667, 0.1667, 0.1271], ["N", 0.3333, 0.5, 0.1271], ["N", 0.5, 0.8333, 0.1271], ["N", 0.5, 0.3333, 0.1271], ["N", 0.6667, 0.6667, 0.1271], ["N", 0.8333, 1.0, 0.1271], ["N", 0.6667, 0.1667, 0.1271], ["N", 0.8333, 0.5, 0.1271], ["N", 0.0, 0.8333, 0.1271], ["N", 1.0, 0.3333, 0.1271], ["Ga", 0.1667, 0.6667, 0.1698], ["Ga", 0.3333, 1.0, 0.1698], ["Ga", 0.1667, 0.1667, 0.1698], ["Ga", 0.3333, 0.5, 0.1698], ["Ga", 0.5, 0.8333, 0.1698], ["Ga", 0.5, 0.3333, 0.1698], ["Ga", 0.6667, 0.6667, 0.1698], ["Ga", 0.8333, 1.0, 0.1698], ["Ga", 0.6667, 0.1667, 0.1698], ["Ga", 0.8333, 0.5, 0.1698], ["Ga", 0.0, 0.8333, 0.1698], ["Ga", 1.0, 0.3333, 0.1698], ["N", 0.0, 0.5, 0.1837], ["N", 0.1667, 0.8333, 0.1837], ["N", 0.0, 0.0, 0.1837], ["N", 0.1667, 0.3333, 0.1837], ["N", 0.3333, 0.6667, 0.1837], ["N", 0.3333, 0.1667, 0.1837], ["N", 0.5, 0.5, 0.1837], ["N", 0.6667, 0.8333, 0.1837], ["N", 0.5, 0.0, 0.1837], ["N", 0.6667, 0.3333, 0.1837], ["N", 0.8333, 0.6667, 0.1837], ["N", 0.8333, 0.1667, 0.1837], ["Ga", 0.0, 0.5, 0.2264], ["Ga", 0.1667, 0.8333, 0.2264], ["Ga", 0.0, 0.0, 0.2264], ["Ga", 0.1667, 0.3333, 0.2264], ["Ga", 0.3333, 0.6667, 0.2264], ["Ga", 0.3333, 0.1667, 0.2264], ["Ga", 0.5, 0.5, 0.2264], ["Ga", 0.6667, 0.8333, 0.2264], ["Ga", 0.5, 0.0, 0.2264], ["Ga", 0.6667, 0.3333, 0.2264], ["Ga", 0.8333, 0.6667, 0.2264], ["Ga", 0.8333, 0.1667, 0.2264], ["N", 0.1667, 0.6667, 0.2403], ["N", 0.3333, 1.0, 0.2403], ["N", 0.1667, 0.1667, 0.2403], ["N", 0.3333, 0.5, 0.2403], ["N", 0.5, 0.8333, 0.2403], ["N", 0.5, 0.3333, 0.2403], ["N", 0.6667, 0.6667, 0.2403], ["N", 0.8333, 1.0, 0.2403], ["N", 0.6667, 0.1667, 0.2403], ["N", 0.8333, 0.5, 0.2403], ["N", 0.0, 0.8333, 0.2403], ["N", 1.0, 0.3333, 0.2403], ["H", 0.3333, 1.0, 0.2625], ["H", 0.1667, 0.1667, 0.2625], ["H", 0.3333, 0.5, 0.2625], ["H", 0.5, 0.8333, 0.2625], ["H", 0.6667, 0.6667, 0.2625], ["H", 0.6667, 0.1667, 0.2625], ["H", 0.8333, 0.5, 0.2625], ["H", 0.0, 0.8333, 0.2625], ["H", 1.0, 0.3333, 0.2625], ["O", 0.8187, 0.1479, 0.6513], ["N", 0.0266, 0.4678, 0.7029], ["O", 0.9972, 0.672, 0.787], ["O", 0.3984, 0.0479, 0.7148], ["O", 0.0602, 0.4169, 0.8832], ["N", 0.1956, 0.296, 0.8994], ["Y", 0.3587, 0.3644, 0.6803], ["Y", 0.8823, 0.4685, 0.8898], ["N", 0.8686, 0.665, 0.71], ["Y", 0.8624, 0.5136, 0.6753], ["O", 0.1772, 0.9267, 0.7546], ["N", 0.561, 0.1641, 0.9677], ["Y", 0.3273, 0.393, 0.9401], ["O", 0.4995, 0.5469, 0.6517], ["N", 0.1995, 0.8481, 0.9551], ["N", 0.2637, 0.7616, 0.7281], ["O", 0.1872, 0.8073, 0.8406], ["Y", 0.3188, 0.8628, 0.8786], ["O", 0.3219, 0.853, 0.7901], ["Y", 0.5327, 0.2081, 0.865], ["Y", 0.6126, 0.6864, 0.7998], ["O", 0.9424, 0.5192, 0.8395], ["O", 0.3363, 0.5411, 0.698], ["Ti", 0.8107, 0.9696, 0.9406], ["Y", 0.8919, 0.9908, 0.8108], ["Y", 0.2135, 0.9818, 0.8058], ["O", 0.3324, 0.067, 0.8922], ["Y", 0.1, 0.3011, 0.7826], ["O", 0.6555, 0.8401, 0.6516], ["N", 0.6614, 0.8641, 0.8326], ["Ti", 0.9562, 0.385, 0.7378], ["O", 0.8722, 0.1229, 0.912], ["O", 0.9798, 0.2352, 0.7372], ["Y", 0.1407, 0.103, 0.8703], ["O", 0.4674, 0.5224, 0.8358], ["O", 0.7942, 0.1, 0.9637], ["O", 0.515, 0.0294, 0.6531], ["N", 0.1625, 0.3591, 0.6549], ["O", 0.6707, 0.1719, 0.6976], ["Y", 0.3298, 0.8648, 0.6823], ["Y", 0.7914, 0.5086, 0.8041], ["Ti", 0.4904, 0.6932, 0.6733], ["N", 0.5444, 0.3409, 0.7041], ["Y", 0.0069, 0.8186, 0.9316], ["O", 0.5238, 0.4867, 0.9634], ["Y", 0.4925, 0.7506, 0.9244], ["O", 0.1136, 0.319, 0.9564], ["Ti", 0.0378, 0.2944, 0.9159], ["O", 0.1159, 0.1142, 0.7845], ["O", 0.6599, 0.8225, 0.9597], ["O", 0.6423, 0.3331, 0.9085], ["O", 0.5011, 0.0069, 0.8484], ["O", 0.5619, 0.0114, 0.758], ["Y", 0.312, 0.5861, 0.7429], ["Y", 0.6443, 0.6742, 0.8677], ["O", 0.0292, 0.5292, 0.6475], ["O", 0.6202, 0.6968, 0.7077], ["Y", 0.2426, 0.1506, 0.7443], ["Y", 0.7105, 0.0096, 0.8729], ["O", 0.8853, 0.1892, 0.8002], ["Y", 0.6569, 0.8862, 0.7384], ["O", 0.0803, 0.6878, 0.9008], ["Y", 0.7106, 0.1949, 0.9316], ["O", 0.376, 0.7011, 0.8813], ["N", 0.3159, 0.6182, 0.9538], ["O", 0.7963, 0.9969, 0.6997], ["O", 0.7936, 0.6192, 0.8888], ["Ti", 0.5433, 0.2165, 0.6768], ["O", 0.9561, 0.9647, 0.9579], ["Y", 0.5919, 0.2126, 0.742], ["O", 0.4935, 0.5511, 0.9046], ["Y", 0.0388, 0.705, 0.7412], ["O", 0.017, 0.9099, 0.8904], ["N", 0.1697, 0.8792, 0.6559], ["O", 0.9311, 0.3935, 0.931], ["Y", 0.2887, 0.4854, 0.8676], ["N", 0.181, 0.1566, 0.6988], ["O", 0.7754, 0.6702, 0.8291], ["Ti", 0.1662, 0.5146, 0.6706], ["O", 0.9424, 0.1126, 0.8539], ["O", 0.6731, 0.3387, 0.6507], ["O", 0.4828, 0.7307, 0.7696], ["O", 0.6132, 0.3309, 0.8248], ["O", 0.5344, 0.9805, 0.9125], ["Y", 0.9972, 0.1843, 0.6866], ["N", 0.9978, 0.0128, 0.6539], ["Y", 0.1174, 0.6133, 0.9433], ["Y", 0.9736, 0.7519, 0.8569], ["O", 0.1004, 0.5004, 0.7645], ["O", 0.3069, 0.3836, 0.7602], ["O", 0.4158, 0.1694, 0.7726], ["O", 0.32, 0.1699, 0.8364], ["O", 0.773, 0.8557, 0.772], ["Y", 0.5389, 0.9429, 0.8062], ["O", 0.1618, 0.4429, 0.8233], ["O", 0.3055, 0.1949, 0.9596], ["O", 0.7572, 0.2362, 0.8713], ["O", 0.6218, 0.5101, 0.777], ["N", 0.333, 0.6853, 0.6538], ["Y", 0.6681, 0.5224, 0.9298], ["O", 0.3646, 0.1927, 0.6522], ["O", 0.7148, 0.8533, 0.9041], ["N", 0.8638, 0.6246, 0.9561], ["O", 0.5237, 0.862, 0.6959], ["O", 0.8258, 0.6578, 0.6491], ["Ti", 0.1709, 0.0447, 0.6661], ["Y", 0.3691, 0.0609, 0.9391], ["Y", 0.9405, 0.3025, 0.8419], ["O", 0.7994, 0.4001, 0.7508], ["Y", 0.8287, 0.8091, 0.6789], ["O", 0.0377, 0.9397, 0.8317], ["Y", 0.145, 0.6368, 0.8105], ["Ti", 0.3465, 0.9197, 0.749], ["Y", 0.4379, 0.3378, 0.8052], ["Y", 0.6626, 0.5488, 0.7301], ["Ti", 0.6741, 0.0257, 0.675]]}, "structure_after_r2scan": {"lattice_angstrom": [[9.567, 5.524, 0.0], [-9.567, 5.524, 0.0], [0.0, 0.0, 45.895]], "sites_fractional": [["Ga", 0.0077, 0.5075, 0.6081], ["Ga", 0.1661, 0.8405, 0.6153], ["Ga", 0.9999, 0.0031, 0.6127], ["Ga", 0.1687, 0.3391, 0.6134], ["Ga", 0.3347, 0.6747, 0.6121], ["Ga", 0.3426, 0.1756, 0.6101], ["Ga", 0.5035, 0.5121, 0.6113], ["Ga", 0.6694, 0.8389, 0.6104], ["Ga", 0.5028, 0.0067, 0.6116], ["Ga", 0.6723, 0.3392, 0.6098], ["Ga", 0.8365, 0.6709, 0.6098], ["Ga", 0.8364, 0.1701, 0.611], ["N", 0.1723, 0.6792, 0.5971], ["N", 0.3366, 0.0055, 0.598], ["N", 0.1716, 0.1728, 0.5986], ["N", 0.334, 0.506, 0.5976], ["N", 0.5028, 0.8402, 0.5977], ["N", 0.5065, 0.3446, 0.5977], ["N", 0.6698, 0.6731, 0.5968], ["N", 0.8358, 0.004, 0.597], ["N", 0.6696, 0.1709, 0.5972], ["N", 0.8374, 0.5037, 0.5964], ["N", 0.0028, 0.8387, 0.5973], ["N", 0.0023, 0.3356, 0.5972], ["Ga", 0.1686, 0.67, 0.5549], ["Ga", 0.333, 0.9995, 0.5553], ["Ga", 0.1668, 0.1676, 0.5555], ["Ga", 0.3328, 0.5005, 0.5552], ["Ga", 0.5, 0.834, 0.555], ["Ga", 0.5007, 0.3351, 0.5547], ["Ga", 0.667, 0.6674, 0.5545], ["Ga", 0.834, 0.0002, 0.5547], ["Ga", 0.6669, 0.1665, 0.5547], ["Ga", 0.8339, 0.5007, 0.5542], ["Ga", 0.0015, 0.8346, 0.5552], ["Ga", 0.0006, 0.333, 0.5547], ["N", 0.0, 0.5, 0.5408], ["N", 0.1667, 0.8333, 0.5408], ["N", 0.0, 0.0, 0.5408], ["N", 0.1667, 0.3333, 0.5408], ["N", 0.3333, 0.6667, 0.5408], ["N", 0.3333, 0.1667, 0.5408], ["N", 0.5, 0.5, 0.5408], ["N", 0.6667, 0.8333, 0.5408], ["N", 0.5, 0.0, 0.5408], ["N", 0.6667, 0.3333, 0.5408], ["N", 0.8333, 0.6667, 0.5408], ["N", 0.8333, 0.1667, 0.5408], ["Ga", 0.0, 0.5, 0.4982], ["Ga", 0.1667, 0.8333, 0.4982], ["Ga", 0.0, 0.0, 0.4982], ["Ga", 0.1667, 0.3333, 0.4982], ["Ga", 0.3333, 0.6667, 0.4982], ["Ga", 0.3333, 0.1667, 0.4982], ["Ga", 0.5, 0.5, 0.4982], ["Ga", 0.6667, 0.8333, 0.4982], ["Ga", 0.5, 0.0, 0.4982], ["Ga", 0.6667, 0.3333, 0.4982], ["Ga", 0.8333, 0.6667, 0.4982], ["Ga", 0.8333, 0.1667, 0.4982], ["N", 0.1667, 0.6667, 0.4842], ["N", 0.3333, 1.0, 0.4842], ["N", 0.1667, 0.1667, 0.4842], ["N", 0.3333, 0.5, 0.4842], ["N", 0.5, 0.8333, 0.4842], ["N", 0.5, 0.3333, 0.4842], ["N", 0.6667, 0.6667, 0.4842], ["N", 0.8333, 1.0, 0.4842], ["N", 0.6667, 0.1667, 0.4842], ["N", 0.8333, 0.5, 0.4842], ["N", 0.0, 0.8333, 0.4842], ["N", 1.0, 0.3333, 0.4842], ["Ga", 0.1667, 0.6667, 0.4416], ["Ga", 0.3333, 1.0, 0.4416], ["Ga", 0.1667, 0.1667, 0.4416], ["Ga", 0.3333, 0.5, 0.4416], ["Ga", 0.5, 0.8333, 0.4416], ["Ga", 0.5, 0.3333, 0.4416], ["Ga", 0.6667, 0.6667, 0.4416], ["Ga", 0.8333, 1.0, 0.4416], ["Ga", 0.6667, 0.1667, 0.4416], ["Ga", 0.8333, 0.5, 0.4416], ["Ga", 0.0, 0.8333, 0.4416], ["Ga", 1.0, 0.3333, 0.4416], ["N", 0.0, 0.5, 0.4276], ["N", 0.1667, 0.8333, 0.4276], ["N", 0.0, 0.0, 0.4276], ["N", 0.1667, 0.3333, 0.4276], ["N", 0.3333, 0.6667, 0.4276], ["N", 0.3333, 0.1667, 0.4276], ["N", 0.5, 0.5, 0.4276], ["N", 0.6667, 0.8333, 0.4276], ["N", 0.5, 0.0, 0.4276], ["N", 0.6667, 0.3333, 0.4276], ["N", 0.8333, 0.6667, 0.4276], ["N", 0.8333, 0.1667, 0.4276], ["Ga", 0.0, 0.5, 0.385], ["Ga", 0.1667, 0.8333, 0.385], ["Ga", 0.0, 0.0, 0.385], ["Ga", 0.1667, 0.3333, 0.385], ["Ga", 0.3333, 0.6667, 0.385], ["Ga", 0.3333, 0.1667, 0.385], ["Ga", 0.5, 0.5, 0.385], ["Ga", 0.6667, 0.8333, 0.385], ["Ga", 0.5, 0.0, 0.385], ["Ga", 0.6667, 0.3333, 0.385], ["Ga", 0.8333, 0.6667, 0.385], ["Ga", 0.8333, 0.1667, 0.385], ["N", 0.1667, 0.6667, 0.371], ["N", 0.3333, 1.0, 0.371], ["N", 0.1667, 0.1667, 0.371], ["N", 0.3333, 0.5, 0.371], ["N", 0.5, 0.8333, 0.371], ["N", 0.5, 0.3333, 0.371], ["N", 0.6667, 0.6667, 0.371], ["N", 0.8333, 1.0, 0.371], ["N", 0.6667, 0.1667, 0.371], ["N", 0.8333, 0.5, 0.371], ["N", 0.0, 0.8333, 0.371], ["N", 1.0, 0.3333, 0.371], ["H", 0.3333, 1.0, 0.3488], ["H", 0.1667, 0.1667, 0.3488], ["H", 0.3333, 0.5, 0.3488], ["H", 0.5, 0.8333, 0.3488], ["H", 0.6667, 0.6667, 0.3488], ["H", 0.6667, 0.1667, 0.3488], ["H", 0.8333, 0.5, 0.3488], ["H", 0.0, 0.8333, 0.3488], ["H", 1.0, 0.3333, 0.3488], ["Ga", 0.9883, 0.4921, 0.0079], ["Ga", 0.1723, 0.837, 0.9966], ["Ga", 0.9945, 0.99, 0.0001], ["Ga", 0.155, 0.3267, 0.9979], ["Ga", 0.3352, 0.6579, 0.9945], ["Ga", 0.3292, 0.1706, 0.9996], ["Ga", 0.5061, 0.4971, 0.0023], ["Ga", 0.6627, 0.8274, 0.0008], ["Ga", 0.508, 0.0167, 0.9991], ["Ga", 0.6484, 0.3045, 0.9995], ["Ga", 0.8348, 0.6556, 0.9956], ["Ga", 0.8271, 0.1531, 0.0029], ["N", 0.1635, 0.6599, 0.0113], ["N", 0.3326, 0.0026, 0.0135], ["N", 0.1569, 0.1623, 0.0131], ["N", 0.3297, 0.4913, 0.0125], ["N", 0.4945, 0.8335, 0.0113], ["N", 0.4972, 0.3272, 0.0154], ["N", 0.6724, 0.666, 0.0139], ["N", 0.8317, 0.9898, 0.0154], ["N", 0.6727, 0.1607, 0.0184], ["N", 0.8174, 0.4837, 0.0139], ["N", 0.0006, 0.8264, 0.0126], ["N", 0.9941, 0.3265, 0.014], ["Ga", 0.1691, 0.6687, 0.0558], ["Ga", 0.3335, 0.0007, 0.0558], ["Ga", 0.1655, 0.166, 0.0559], ["Ga", 0.3325, 0.499, 0.0554], ["Ga", 0.499, 0.8342, 0.055], ["Ga", 0.4995, 0.332, 0.057], ["Ga", 0.6685, 0.6672, 0.0562], ["Ga", 0.8332, 0.998, 0.0572], ["Ga", 0.6669, 0.1662, 0.0586], ["Ga", 0.8282, 0.4982, 0.0567], ["Ga", 0.0, 0.832, 0.0553], ["Ga", 0.9997, 0.3308, 0.0574], ["N", 0.0, 0.5, 0.0705], ["N", 0.1667, 0.8333, 0.0705], ["N", 0.0, 0.0, 0.0705], ["N", 0.1667, 0.3333, 0.0705], ["N", 0.3333, 0.6667, 0.0705], ["N", 0.3333, 0.1667, 0.0705], ["N", 0.5, 0.5, 0.0705], ["N", 0.6667, 0.8333, 0.0705], ["N", 0.5, 0.0, 0.0705], ["N", 0.6667, 0.3333, 0.0705], ["N", 0.8333, 0.6667, 0.0705], ["N", 0.8333, 0.1667, 0.0705], ["Ga", 0.0, 0.5, 0.1132], ["Ga", 0.1667, 0.8333, 0.1132], ["Ga", 0.0, 0.0, 0.1132], ["Ga", 0.1667, 0.3333, 0.1132], ["Ga", 0.3333, 0.6667, 0.1132], ["Ga", 0.3333, 0.1667, 0.1132], ["Ga", 0.5, 0.5, 0.1132], ["Ga", 0.6667, 0.8333, 0.1132], ["Ga", 0.5, 0.0, 0.1132], ["Ga", 0.6667, 0.3333, 0.1132], ["Ga", 0.8333, 0.6667, 0.1132], ["Ga", 0.8333, 0.1667, 0.1132], ["N", 0.1667, 0.6667, 0.1271], ["N", 0.3333, 1.0, 0.1271], ["N", 0.1667, 0.1667, 0.1271], ["N", 0.3333, 0.5, 0.1271], ["N", 0.5, 0.8333, 0.1271], ["N", 0.5, 0.3333, 0.1271], ["N", 0.6667, 0.6667, 0.1271], ["N", 0.8333, 1.0, 0.1271], ["N", 0.6667, 0.1667, 0.1271], ["N", 0.8333, 0.5, 0.1271], ["N", 0.0, 0.8333, 0.1271], ["N", 1.0, 0.3333, 0.1271], ["Ga", 0.1667, 0.6667, 0.1698], ["Ga", 0.3333, 1.0, 0.1698], ["Ga", 0.1667, 0.1667, 0.1698], ["Ga", 0.3333, 0.5, 0.1698], ["Ga", 0.5, 0.8333, 0.1698], ["Ga", 0.5, 0.3333, 0.1698], ["Ga", 0.6667, 0.6667, 0.1698], ["Ga", 0.8333, 1.0, 0.1698], ["Ga", 0.6667, 0.1667, 0.1698], ["Ga", 0.8333, 0.5, 0.1698], ["Ga", 0.0, 0.8333, 0.1698], ["Ga", 1.0, 0.3333, 0.1698], ["N", 0.0, 0.5, 0.1837], ["N", 0.1667, 0.8333, 0.1837], ["N", 0.0, 0.0, 0.1837], ["N", 0.1667, 0.3333, 0.1837], ["N", 0.3333, 0.6667, 0.1837], ["N", 0.3333, 0.1667, 0.1837], ["N", 0.5, 0.5, 0.1837], ["N", 0.6667, 0.8333, 0.1837], ["N", 0.5, 0.0, 0.1837], ["N", 0.6667, 0.3333, 0.1837], ["N", 0.8333, 0.6667, 0.1837], ["N", 0.8333, 0.1667, 0.1837], ["Ga", 0.0, 0.5, 0.2264], ["Ga", 0.1667, 0.8333, 0.2264], ["Ga", 0.0, 0.0, 0.2264], ["Ga", 0.1667, 0.3333, 0.2264], ["Ga", 0.3333, 0.6667, 0.2264], ["Ga", 0.3333, 0.1667, 0.2264], ["Ga", 0.5, 0.5, 0.2264], ["Ga", 0.6667, 0.8333, 0.2264], ["Ga", 0.5, 0.0, 0.2264], ["Ga", 0.6667, 0.3333, 0.2264], ["Ga", 0.8333, 0.6667, 0.2264], ["Ga", 0.8333, 0.1667, 0.2264], ["N", 0.1667, 0.6667, 0.2403], ["N", 0.3333, 1.0, 0.2403], ["N", 0.1667, 0.1667, 0.2403], ["N", 0.3333, 0.5, 0.2403], ["N", 0.5, 0.8333, 0.2403], ["N", 0.5, 0.3333, 0.2403], ["N", 0.6667, 0.6667, 0.2403], ["N", 0.8333, 1.0, 0.2403], ["N", 0.6667, 0.1667, 0.2403], ["N", 0.8333, 0.5, 0.2403], ["N", 0.0, 0.8333, 0.2403], ["N", 1.0, 0.3333, 0.2403], ["H", 0.3333, 1.0, 0.2625], ["H", 0.1667, 0.1667, 0.2625], ["H", 0.3333, 0.5, 0.2625], ["H", 0.5, 0.8333, 0.2625], ["H", 0.6667, 0.6667, 0.2625], ["H", 0.6667, 0.1667, 0.2625], ["H", 0.8333, 0.5, 0.2625], ["H", 0.0, 0.8333, 0.2625], ["H", 1.0, 0.3333, 0.2625], ["O", 0.8234, 0.146, 0.6513], ["N", 0.0346, 0.4687, 0.7029], ["O", 0.0062, 0.671, 0.7875], ["O", 0.4021, 0.0447, 0.7161], ["O", 0.0679, 0.4183, 0.8833], ["N", 0.2012, 0.2962, 0.8999], ["Y", 0.3636, 0.3625, 0.6809], ["Y", 0.8886, 0.4688, 0.8892], ["N", 0.8749, 0.6662, 0.7105], ["Y", 0.8668, 0.5137, 0.6757], ["O", 0.1863, 0.9248, 0.7558], ["N", 0.5648, 0.1642, 0.9677], ["Y", 0.3317, 0.3925, 0.9404], ["O", 0.5022, 0.5429, 0.6517], ["N", 0.1997, 0.8507, 0.9556], ["N", 0.2699, 0.7583, 0.7287], ["O", 0.1957, 0.8072, 0.8409], ["Y", 0.3274, 0.8638, 0.8787], ["O", 0.3337, 0.8515, 0.7911], ["Y", 0.5391, 0.2094, 0.8653], ["Y", 0.619, 0.6878, 0.7999], ["O", 0.9511, 0.5198, 0.8398], ["O", 0.3384, 0.5382, 0.6974], ["Ti", 0.8149, 0.9725, 0.9408], ["Y", 0.9002, 0.9882, 0.8116], ["Y", 0.2261, 0.9836, 0.8065], ["O", 0.3383, 0.0662, 0.8923], ["Y", 0.1056, 0.2969, 0.7821], ["O", 0.6592, 0.8372, 0.6515], ["N", 0.6684, 0.8647, 0.833], ["Ti", 0.9627, 0.3859, 0.7378], ["O", 0.8779, 0.1253, 0.9122], ["O", 0.9819, 0.2341, 0.7371], ["Y", 0.1502, 0.1044, 0.8705], ["O", 0.476, 0.5248, 0.8359], ["O", 0.8003, 0.1049, 0.9638], ["O", 0.5181, 0.027, 0.6531], ["N", 0.1669, 0.3559, 0.6551], ["O", 0.6739, 0.1685, 0.6974], ["Y", 0.3358, 0.8645, 0.6831], ["Y", 0.7999, 0.5124, 0.8049], ["Ti", 0.4947, 0.6904, 0.6732], ["N", 0.5499, 0.3388, 0.7041], ["Y", 0.0075, 0.8188, 0.9317], ["O", 0.5299, 0.4945, 0.9632], ["Y", 0.4981, 0.749, 0.9244], ["O", 0.1195, 0.321, 0.9567], ["Ti", 0.044, 0.2965, 0.9161], ["O", 0.13, 0.1156, 0.7851], ["O", 0.6633, 0.8271, 0.9601], ["O", 0.6466, 0.3331, 0.9083], ["O", 0.5103, 0.0089, 0.8487], ["O", 0.571, 0.009, 0.7581], ["Y", 0.3168, 0.5801, 0.7426], ["Y", 0.6515, 0.6753, 0.8674], ["O", 0.0313, 0.5245, 0.6478], ["O", 0.6221, 0.6906, 0.7074], ["Y", 0.2557, 0.1492, 0.7446], ["Y", 0.7171, 0.0099, 0.8733], ["O", 0.8926, 0.1858, 0.8006], ["Y", 0.662, 0.8824, 0.7384], ["O", 0.0857, 0.69, 0.9009], ["Y", 0.7155, 0.1963, 0.9313], ["O", 0.382, 0.7012, 0.8813], ["N", 0.3192, 0.6228, 0.9539], ["O", 0.8011, 0.9938, 0.6997], ["O", 0.8012, 0.6209, 0.8891], ["Ti", 0.5496, 0.216, 0.6765], ["O", 0.9596, 0.9665, 0.9583], ["Y", 0.5993, 0.2089, 0.742], ["O", 0.4982, 0.5506, 0.9043], ["Y", 0.0452, 0.7048, 0.7418], ["O", 0.0234, 0.9127, 0.8906], ["N", 0.1772, 0.8782, 0.6562], ["O", 0.936, 0.3952, 0.9308], ["Y", 0.2966, 0.4861, 0.8678], ["N", 0.1853, 0.1523, 0.6993], ["O", 0.7863, 0.6762, 0.8293], ["Ti", 0.1708, 0.5124, 0.6703], ["O", 0.9488, 0.1118, 0.8543], ["O", 0.6796, 0.3388, 0.6507], ["O", 0.491, 0.7235, 0.7682], ["O", 0.6224, 0.3379, 0.8263], ["O", 0.5426, 0.9806, 0.9127], ["Y", 0.0016, 0.1818, 0.687], ["N", 0.0038, 0.0127, 0.6539], ["Y", 0.1202, 0.6167, 0.9434], ["Y", 0.9839, 0.7552, 0.8576], ["O", 0.1067, 0.4977, 0.7646], ["O", 0.3127, 0.3797, 0.7587], ["O", 0.4292, 0.1715, 0.7735], ["O", 0.3316, 0.1722, 0.837], ["O", 0.7803, 0.8579, 0.7724], ["Y", 0.5522, 0.9495, 0.8067], ["O", 0.1686, 0.4389, 0.8231], ["O", 0.3127, 0.1974, 0.96], ["O", 0.7652, 0.2371, 0.8715], ["O", 0.6299, 0.5111, 0.7778], ["N", 0.3364, 0.6841, 0.6539], ["Y", 0.6723, 0.5223, 0.9294], ["O", 0.367, 0.1918, 0.6521], ["O", 0.7214, 0.8531, 0.9045], ["N", 0.8657, 0.6251, 0.9566], ["O", 0.5289, 0.8592, 0.6956], ["O", 0.8302, 0.6571, 0.6493], ["Ti", 0.1753, 0.0428, 0.6664], ["Y", 0.3731, 0.0612, 0.9392], ["Y", 0.949, 0.3017, 0.8419], ["O", 0.8057, 0.4004, 0.7501], ["Y", 0.8325, 0.8065, 0.6794], ["O", 0.0504, 0.9433, 0.8323], ["Y", 0.1534, 0.6358, 0.8108], ["Ti", 0.3536, 0.915, 0.7499], ["Y", 0.4469, 0.3397, 0.8056], ["Y", 0.6685, 0.547, 0.7309], ["Ti", 0.6785, 0.0226, 0.675]]}, "definitions": "The barrier for holes is the channel's valence edge less the insulator's, and that for electrons is the insulator's conduction edge less the channel's. By our own rule, the glass's valence edge passes over one filled level for every 20 anions, which in oxides usually puts it 0.2 to 0.7 eV under the highest, and with nitrogen can put it further. Its conduction edge passes over up to as many empty levels that are spread over fewer than ten atoms.", "run_times": ["r²SCAN and HSE06 on the channel's crystal (4 atoms): 11 s on 16 vCPUs (Intel Xeon).", "melt, quench and vibrations of the glass with PET-MAD, 6 runs (98 atoms): 692 to 1,966 s each on 4 vCPUs (AMD EPYC, Intel Xeon).", "r²SCAN relaxation of the glass in the DFT code, 6 runs (98 atoms): 188 to 644 s each on 16 vCPUs (Intel Xeon).", "levels of the glass in the DFT code, once with HSE06 and twice with dielectric-dependent PBE0, 6 runs (98 atoms): 347 to 699 s each on 16 vCPUs (Intel Xeon).", "melt and quench of the insulator on the channel with PET-MAD, 10 runs (284 atoms): 998 to 2,232 s each on 16 vCPUs (AMD EPYC).", "r²SCAN relaxation of the stack in the DFT code, 10 runs (374 atoms): 447 to 1,255 s each on 16 vCPUs (Intel Xeon)."]}